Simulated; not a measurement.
{"formula": "SrGeO3", "space_group": "P2_12_12_1", "property": "second-order optical susceptibility", "method": {"name": "r²SCAN perturbation theory to third order, for the electrons at low frequency with the ions held", "program": "The DFT code, with our own scripts for the figures over directions", "known_error": "In our tests on 17 crystals with gaps over 1.5 eV in r²SCAN, a main entry was typically 15% from the one measured with infrared light and at worst 3 times it, in NaNO₂, and small entries were far rougher."}, "notes": ["The response has local fields but no excitons, and keeps r²SCAN's own gap, which is about 4.3 eV on its k-mesh, though a mesh can miss the band edges.", "d is half of χ⁽²⁾, in Voigt's notation with x, y and z along a, b and c. Symmetry, and Kleinman's at low frequency, gives the entries that aren't listed, and all change sign in the inverted crystal.", "A powder's d is Kurtz and Perry's root mean square over orientations, which ignores phase matching. The largest d is a size, without its sign.", "Miller's ratio is the powder's d over the cube of the mean linear susceptibility.", "The remaining notes are on the crystal's structure and ground state.", "The gap in r²SCAN is typically 20 to 30% too narrow, by our tests."], "caution": "The crystal's structure or ground state is in some doubt; see the notes after the results.", "structure": {"cell": {"a": 4.379, "b": 5.532, "c": 12.379}, "sites": [["Sr", "4a", 0.2186, 0.1742, 0.3635], ["Ge", "4a", 0.1769, 0.8152, 0.5806], ["O", "4a", 0.2292, 0.2841, 0.9453], ["O", "4a", 0.2308, 0.1236, 0.585], ["O", "4a", 0.2523, 0.3805, 0.1855]], "relaxed_in": "r²SCAN", "starting_structure": "a guess, made by putting other elements into another crystal's structure, and relaxing or resizing it with learned potentials"}, "values": {"powder_d_pm_per_V": 0.32, "largest_d_with_pump_and_harmonic_polarised_alike_pm_per_V": 0.44, "light_polarised_for_that_d": "at θ = 55° from z and φ = 45° from x", "d_pm_per_V": {"d14": -0.38}, "refractive_indices_for_light_polarised": {"along a": 1.75, "along b": 1.745, "along c": 1.736}, "miller_ratio_pm_per_V": 0.038}, "ground_state": {"method": "r²SCAN", "program": "dft", "energy_above_hull_meV_per_atom": 38, "magnetic_order": "none"}, "notes_on_the_results": {"notes": ["The remaining notes are on the crystal's structure and ground state.", "The crystal lies 38 meV per atom above another structure of this formula, a measured one (COD 1530475) in space group P-1."]}, "run_times": {"this_property": ["r²SCAN DFPT Raman tensors and χ⁽²⁾ with their ground state (20 atoms, 24 k-points, 60-point k-mesh for the density and further k-points of its own for the field's response): 68 s on 16 vCPUs (AMD EPYC)."]}}